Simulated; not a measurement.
{"formula": "K3Tl2AgCl6", "space_group": "C2/m", "property": "spin–orbit splittings at the band edges", "method": {"name": "r²SCAN with spin–orbit coupling", "program": "dft", "known_error": "In our tests on 11 semiconductors with no atom heavier than tellurium, r²SCAN's split-off energies were typically 5% under the measured ones (in Carrier and Wei, arXiv:cond-mat/0403409), while its gaps are usually too narrow, and its spin splittings have had only one test against measurement (Sakano et al., arXiv:1205.3005)."}, "notes": ["The bands, and so the gap, were made self-consistent with spin–orbit coupling, with no atom moved.", "The crystal has an inversion, which with time reversal keeps every level twofold, so no band's spins are split.", "Coordinates of k are in the reciprocal axes of the conventional cell.", "The remaining notes are on the crystal's structure and ground state.", "r²SCAN+rVV10 puts Cu's and Ag's filled d levels too high, so such a compound's gap is typically 1 to 2 eV too narrow, and can close.", "With spin–orbit coupling a gap in r²SCAN+rVV10 is usually too narrow, so it needn't be nearer the real one than the gap without."], "values": {"r²SCAN_gap_without_the_coupling_eV": 3.98, "r²SCAN_gap_with_the_coupling_eV": 3.76, "valence_top_at": "zone-boundary point k = (0, 0, 0.5)", "conduction_bottom_at": "zone-boundary point k = (0, 0, 0.5)", "valence_spin_splitting_meV": 0, "valence_spin_splitting_coefficient_α_eV_Å": 0, "conduction_spin_splitting_meV": 0, "conduction_spin_splitting_coefficient_α_eV_Å": 0}, "structure": {"cell": {"a": 7.623, "b": 13.185, "c": 7.4, "beta": 110.04}, "sites": [["K", "2a", 0, 0, 0], ["K", "4g", 0, 0.3276, 0], ["Tl", "4h", 0, 0.1652, 0.5], ["Ag", "2d", 0, 0.5, 0.5], ["Cl", "4i", 0.282, 0, 0.7383], ["Cl", "8j", 0.2641, 0.1544, 0.255]], "relaxed_in": "r²SCAN+rVV10", "starting_structure": "a calculated one from the Alexandria database"}, "ground_state": {"method": "r²SCAN+rVV10", "program": "dft", "energy_above_hull_meV_per_atom": 47, "magnetic_order": "none"}, "notes_on_the_results": {"notes": ["Without the coupling, neither edge is a threefold level that lies clear of the other bands, so no split-off energy is given."]}, "run_times": {"this_property": ["r²SCAN single point, 2 runs (12 atoms): 6 s (3×3×3 k-mesh) and 16 s (5×5×5 k-mesh) on 4 vCPUs (Intel Xeon).", "r²SCAN single point with band energies (12 atoms, 3×3×3 k-mesh, bands at 76 k-points): 15 s on 16 vCPUs (Intel Xeon).", "r²SCAN single point with band energies (12 atoms, 3×3×3 k-mesh, bands at 27 k-points): 11 s on 4 vCPUs (Intel Xeon).", "r²SCAN+SOC single point with band energies (12 atoms, 3×3×3 k-mesh, with a search for the band edges over many further k-points): 13 s on 16 vCPUs (Intel Xeon).", "Together these used 9.7 vCPU-minutes."]}}